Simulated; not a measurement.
{"formula": "Sc4CBr4Cl", "space_group": "C2/m", "property": "optical response and colour of a metal", "method": {"name": "r²SCAN+rVV10", "program": "dft", "known_error": "In our tests on 21 metals, its reflectance near 633 nm missed the measured one by 4 percentage points in the median, but by 19 to 28 in copper, TiN and AuAl₂, and in an earlier test by 38 in VN."}, "notes": ["The spectrum is that of independent particles, without local fields or spin–orbit coupling. The free electrons' damping isn't calculated, but taken as 0.1 eV. The transitions between bands are smeared by 0.1 eV, and their lifetimes, which would smooth peaks and dips, are left out.", "A reflectance is a flat surface's at normal incidence, and the colour is that of its mirror reflection in daylight. They and ε are means over polarisations. The film is free-standing and has that mean ε, and the sunlight is AM1.5G. The sphere is far smaller than the wavelength, and a value for a range is a mean over photon energy. The dip is the lowest clear local minimum from 390 to 750 nm, and its place is only rough.", "The lowest plasmon is taken as the first energy at which ε₁ rises through zero with an ε₂ under 2, or under 5 if that zero is sharp. The strongest peak of energy loss can lie far higher."], "caution": "The crystal's structure or ground state is in some doubt; see the notes after the results.", "values": {"unscreened_plasma_energy_of_free_electrons_eV": 1.89, "least_unscreened_plasma_energy_over_polarisations_eV": 0.53, "polarisation_of_plasmon_and_onset": "in the direction in which the crystal conducts best", "lowest_plasmon_eV": 2.2, "interband_onset_eV": null, "width_of_clear_window_above_plasmon_eV": 0.0, "reflectance_percent": {"450 nm": 15, "550 nm": 24, "633 nm": 31, "650 nm": 30}, "permittivity_at_633_nm": {"ε1": 4.5, "ε2": 6.7}, "dip_in_reflectance": {"wavelength_nm": 740, "reflectance_percent": 23}, "interband_ε2": {"0.5 eV": 3.3, "0.75 eV": 2.3, "1 eV": 4.6, "1.25 eV": 3.6, "1.5 eV": 4.2, "2 eV": 6.6, "3 eV": 2.3, "5 eV": 4.0}, "colour_CIELAB": {"L*": 57, "a*": 5, "b*": 20, "C*": 20}, "sunlight_absorbed_by_an_opaque_piece_percent": 71, "daylight_through_a_10_nm_film_percent": 62, "width_of_hyperbolic_range_eV": 0.44, "absorption_of_a_small_sphere_in_water_um2_per_um3": {"400 to 700 nm": 16, "700 to 1350 nm": 10}, "mean_interband_ε2_from_800_to_2500_nm": 3.9}, "structure": {"cell": {"a": 16.801, "b": 3.558, "c": 7.374, "beta": 102.67}, "sites": [["Sc", "4i", 0.1341, 0, 0.0701], ["Sc", "4i", 0.4996, 0, 0.204], ["C", "2a", 0, 0, 0], ["Br", "4i", 0.3314, 0, 0.1766], ["Br", "4i", 0.3362, 0, 0.6543], ["Cl", "2c", 0, 0, 0.5]], "relaxed_in": "r²SCAN+rVV10", "starting_structure": "a calculated one from the Open Quantum Materials Database"}, "ground_state": {"method": "r²SCAN+rVV10", "program": "dft", "energy_above_hull_meV_per_atom": 9, "magnetic_order": "none"}, "notes_on_the_results": {"notes": ["The free electrons' plasma energy is 1.89 eV (3.1 along b, 1.0 along c and 0.5 perpendicular to the bc plane). The plasmon is given for light polarised in the direction in which the crystal conducts best. That polarisation's ε₁ first rises through zero at 1.63 eV, but with an ε₂ of 2.6 that is too damped to count as a plasmon. With such a loss a zero counts only if its width is under a fifth of its energy, and this one's width is 0.41 eV. The lowest zero that is sharp, or has little loss, is the plasmon at 2.20 eV.", "Up to 8 eV, the mean ε₂ of the transitions between bands has local peaks of 6.6 at 2.0 eV and 4.0 at 5.0 eV. For light polarised in the direction in which the crystal conducts best, the ε₂ of the transitions between bands is already over 1 at 0.3 eV, the lowest energy that is looked at, so no onset is given. But it falls under 1 higher up. Counting only energies below 5 eV, it stays there longest from 2.52 eV, and that stretch ends at 3.81 eV. It is over 1 at the plasmon, so no clear window, in which it would stay under 1, opens there.", "At 633 nm, by axis, ε is −0.16 + 4.8i along b, 6.1 + 5.7i at 30° from c and 7.6 + 9.6i at 43° from a. Depending on the polarisation, the reflectance runs from 24 to 38%, a contrast of 15 points by the unrounded values.", "Between 0.5 and 5 eV, a small sphere of it in water absorbs with its most prominent peak at 2.12 eV, where its cross-section for each volume is 21 μm² per μm³ and ε is −0.55 + 2.6i for the polarisation that absorbs most. By 5 eV that cross-section has risen further, to 27. The sphere's plasmon needs ε₁ near −3.5 and a small ε₂.", "From 0.3 eV, the lowest energy that is looked at, to 0.74 eV the crystal is hyperbolic: ε₁ is negative for one polarisation and positive for another, and in both larger in size than ε₂. The loss matters least at 0.35 eV, where ε is −86 + 23i along b and 11 + 3.9i perpendicular to the bc plane. Its upper end is set by the negative ε₁, and just beyond it ε is −5.8 + 6.8i along b. The next widest such range is from 1.05 to 1.26 eV.", "The remaining notes are on the crystal's structure and ground state.", "The crystal's strongest bonds, judged by their lengths, formed layers before its relaxation, and now form a three-dimensional network."]}, "run_times": {"this_property": ["r²SCAN+rVV10 single point with independent-particle optics (10 atoms, 288 k-points, 144-point k-mesh for the optics, 124 bands, k·p interpolation between the k-points): 22 s on 16 vCPUs (AMD EPYC)."]}}